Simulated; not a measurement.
{"formula": "Zn2PdF6", "space_group": "P-31m", "property": "phonon spectrum", "method": {"name": "harmonic phonons by finite displacements in r²SCAN", "program": "The DFT code for the forces and phonopy 4.13 for the interpolation, with our own scripts for the force constants and sums", "known_error": "In our tests of r²SCAN on magnetic insulators, mostly with a U, the highest optical frequency at Γ, without any longitudinal shift, was typically 1% from the measured one and at worst 35% (17 crystals), and the entropy, which lacks the spins' part, up to 22% too low (4)."}, "notes": ["The force constants are from frozen waves at 4 distinct wavevectors, on a superlattice that is at least 9 Å across.", "The LO–TO splitting is from Born charges and ε∞ found by perturbation theory with PBEsol+U, on the crystal as relaxed in PBEsol+U, with a U of 3.5 eV on Pd, so the longitudinal modes and the highest frequency are less sure than the rest.", "On a superlattice under 10 Å across the displacements may be off by 5% or more, since it has few of the long waves on which they rest.", "The sums over the modes are given whether or not the crystal survives to each temperature, and leave out anharmonicity, thermal expansion and the spins' part.", "An instability between the calculated wavevectors could be missed, as could a weak one to a uniform strain.", "The Debye temperature is that of a Debye spectrum with the same mean frequency, and can lie far from the usual one, which rests on the sound waves.", "The dispersion's lines are in the reciprocal axes of the conventional cell, and run from Γ up to the wave that doubles the primitive cell. A point with * is interpolated, which is least sure for the lowest branches, and can make a real mode imaginary. At ζ = 0 the longitudinal modes have their shift for that direction. On a superlattice under 10 Å across, a low mode with * can be off by half or more, as one was in our test of HfVGe.", "The remaining notes are on the crystal's structure and ground state.", "r²SCAN can choose the wrong magnetic order, or give one to a crystal that really has none."], "caution": "The crystal's structure or ground state is in some doubt; see the notes after the results.", "structure": {"cell": {"a": 5.255, "c": 4.594}, "sites": [["Zn", "2c", "1/3", "2/3", 0], ["Pd", "1b", 0, 0, 0.5], ["F", "6k", 0.3473, 0, 0.234]], "relaxed_in": "r²SCAN", "starting_structure": "a calculated one from the Alexandria database"}, "values": {"has_imaginary_modes": false, "highest_frequency_cm-1": 486, "optical_frequencies_at_gamma_cm-1": [86, 134, 158, 158, 181, 181, 200, 200, 230, 233, 233, 247, 269, 269, 319, 319, 337, 343, 343, 345, 409, 416, 416, 480], "frequencies_at_zone_boundary_cm-1": {"L": [66, 88, 99, 104, 115, 135, 139, 143, 179, 183, 212, 224, 232, 255, 258, 258, 278, 324, 337, 349, 357, 359, 363, 377, 448, 449, 467], "M": [71, 83, 101, 102, 111, 140, 157, 158, 170, 178, 210, 212, 234, 241, 255, 267, 278, 311, 338, 345, 349, 358, 375, 417, 432, 469, 472], "A": [99, 99, 107, 107, 107, 115, 154, 154, 157, 204, 204, 219, 232, 232, 248, 283, 283, 304, 304, 345, 345, 354, 394, 426, 426, 467, 477]}, "dispersion_cm-1": {"(ζ, 0, 0)": {"ζ = 0": [0, 0, 0, 86, 134, 158, 158, 181, 183, 200, 216, 230, 233, 233, 247, 269, 269, 319, 319, 337, 343, 345, 409, 416, 416, 467, 480], "ζ = 1/4*": [41, 56, 91, 96, 131, 145, 146, 160, 161, 202, 215, 220, 234, 249, 253, 271, 273, 302, 327, 340, 347, 353, 395, 417, 424, 468, 477], "ζ = 1/2": [71, 83, 101, 102, 111, 140, 157, 158, 170, 178, 210, 212, 234, 241, 255, 267, 278, 311, 338, 345, 349, 358, 375, 417, 432, 469, 472]}, "(ζ, ζ, 0)": {"ζ = 0": [0, 0, 0, 86, 134, 158, 158, 181, 183, 200, 216, 230, 233, 233, 247, 269, 269, 319, 319, 337, 343, 345, 409, 416, 416, 467, 480], "ζ = 1/3*": [85, 85, 88, 100, 100, 142, 154, 174, 174, 188, 188, 235, 239, 241, 241, 245, 293, 293, 342, 352, 352, 371, 385, 385, 457, 457, 470], "ζ = 1/2": [71, 83, 101, 102, 111, 140, 157, 158, 170, 178, 210, 212, 234, 241, 255, 267, 278, 311, 338, 345, 349, 358, 375, 417, 432, 469, 472]}, "(0, 0, ζ)": {"ζ = 0": [0, 0, 0, 86, 148, 158, 158, 181, 181, 200, 200, 233, 233, 234, 247, 269, 269, 319, 319, 337, 343, 343, 409, 416, 416, 466, 480], "ζ = 1/4*": [53, 53, 75, 97, 142, 142, 157, 168, 168, 200, 200, 221, 234, 234, 252, 277, 277, 311, 311, 344, 344, 344, 402, 421, 421, 466, 478], "ζ = 1/2": [99, 99, 107, 107, 107, 115, 154, 154, 157, 204, 204, 219, 232, 232, 248, 283, 283, 304, 304, 345, 345, 354, 394, 426, 426, 467, 477]}}, "density_of_states": {"bin_width_cm-1": 25, "percent_of_modes": [0, 1, 4, 7, 7, 7, 8, 5, 5, 9, 7, 4, 5, 8, 6, 4, 3, 4, 6, 1]}, "mean_frequency_cm-1": 252, "mean_frequency_by_element_cm-1": {"Zn": 191, "Pd": 159, "F": 288}, "debye_temperature_of_the_mean_frequency_K": 484, "widest_gap_cm-1": 0, "zero_point_energy_meV_per_atom": 46.9, "vibrational_free_energy_meV_per_atom": {"50 K": 47, "100 K": 44, "200 K": 32, "298 K": 10, "600 K": -96, "1000 K": -296}, "vibrational_entropy_J_per_K_mol_atoms": {"50 K": 1.8, "100 K": 6.8, "200 K": 17.1, "298 K": 25.2, "600 K": 41.4, "1000 K": 53.8}, "isochoric_heat_capacity_J_per_K_mol_atoms": {"50 K": 4.1, "100 K": 10.8, "200 K": 18.7, "298 K": 21.7, "600 K": 24.0, "1000 K": 24.6}, "isochoric_specific_heat_at_298_K_J_per_g_K": 0.555, "mean_on_site_force_constant_N_per_m": {"Zn": 181, "Pd": 201, "F": 107}, "rms_displacement_along_one_axis_at_298_K_Å": {"Zn": 0.091, "Pd": 0.078, "F": 0.107}, "rms_displacement_along_one_axis_at_0_K_Å": {"Zn": 0.043, "Pd": 0.036, "F": 0.063}, "rms_displacement_by_axis_at_298_K_Å": {"Zn": {"c": 0.105, "perpendicular to c": 0.083}, "Pd": {"c": 0.076, "perpendicular to c": 0.078}, "F": {"c": 0.114, "perpendicular to c": 0.103}}}, "ground_state": {"method": "r²SCAN", "program": "dft", "energy_above_hull_meV_per_atom": 23, "magnetic_order": "antiferromagnetic"}, "notes_on_the_results": {"notes": ["The optical frequencies at Γ are without the shift of the longitudinal modes, which takes none above the highest.", "The zone's boundary is listed only where a wave doubles the cell. The softest mode there has 42% of its kinetic energy on Pd, 42% on Zn and 16% on F. Pd moves furthest.", "The spectrum has no gap wider than 6 cm⁻¹.", "The forces are those of its calculated antiferromagnetic order at 0 K.", "The remaining notes are on the crystal's structure and ground state.", "Without a U, the gap in r²SCAN of a compound with moments on an open d shell can be several times too narrow."]}, "run_times": {"this_property": ["r²SCAN single point (18 atoms, 144 k-points, spin-polarised): 22 s on 4 vCPUs (AMD EPYC).", "r²SCAN single point, 28 runs (spin-polarised): from 14 s (18 atoms, 144 k-points) to 58 s (36 atoms, 72 k-points) on 16 vCPUs, summing to 14 min.", "PBEsol+U single point, 2 runs (18 atoms, spin-polarised): 9 s (48 k-points) and 16 s (196 k-points) on 4 vCPUs (AMD EPYC).", "PBEsol+U relaxation (18 atoms, 48 k-points, spin-polarised, 4 steps): 12 s on 4 vCPUs (AMD EPYC).", "PBEsol+U single point with band energies, 2 runs (18 atoms, 196 k-points, spin-polarised): 11 s (bands at 33 k-points) and 13 s (bands at 52 k-points) on 16 vCPUs.", "PBEsol+U single point with band energies (18 atoms, 196 k-points, bands at 12 k-points, spin-polarised): 17 s on 4 vCPUs (AMD EPYC).", "PBEsol+U DFPT permittivity and Born charges with their ground state (18 atoms, 75 k-points, further k-points of its own for the field's response, spin-polarised): 15 s on 16 vCPUs (AMD EPYC).", "phonopy, phonon spectrum and thermal properties from given force constants (9 atoms): 3 s on 4 vCPUs (AMD EPYC).", "phonopy, phonon density of states from given force constants (9 atoms): 3 s on 4 vCPUs (AMD EPYC).", "phonopy, phonon dispersion from given force constants (9 atoms): 2 s on 4 vCPUs (AMD EPYC).", "Together these used 3.9 vCPU-hours."]}}